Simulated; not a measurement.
{"material": "amorphous La₄₀Ti₃₂Ta₂₈ oxide", "nominal_atomic_percent": {"La": 13.61, "O": 65.99, "Ta": 9.52, "Ti": 10.88}, "how_its_cells_were_made": "The learned potential PET-MAD-S 1.6 cooled 6 melts of about 101 atoms (starting temperature 4000 to 4400 K) at 88 to 97 K/ps, with its pressure corrected to DFT's, to 45% of their starting temperature, and then to 300 K in a few ps. VASP, in r²SCAN+rVV10 without spin, then relaxed each glass's atoms and volume at 0 K. Springs kept the hot anions from pairing. So fast a quench leaves more disorder than a real glass has, and the composition may really crystallise or unmix.", "cell": "Number 2 of 6. One cell's values scatter about the glass's.", "atoms_in_the_cell": {"La": 13, "O": 64, "Ta": 9, "Ti": 11}, "structure": {"method": "A learned potential's quench, last relaxed in r²SCAN+rVV10 by our DFT code.", "cubic_cell_side_angstrom": 11.095, "positions_angstrom": {"La": [[0.03, 3.05, 5.15], [7.45, 2.84, 10.26], [6.77, 10.77, 8.26], [7.46, 4.4, 3.78], [3.46, 4.73, 4.48], [6.11, 6.77, 6.67], [2.37, 8.58, 3.81], [0.1, 5.33, 9.54], [5.5, 8.5, 1.41], [10.69, 10.04, 6.12], [0.08, 1.61, 10.01], [4.09, 0.85, 10.74], [10.72, 11.06, 2.42]], "O": [[5.18, 8.61, 3.76], [6.28, 5.68, 1.8], [8.36, 9.14, 8.73], [3.26, 8.06, 1.8], [5.74, 1.53, 9.23], [3.82, 0.94, 2.05], [5.36, 4.46, 10.55], [4.18, 6.36, 8.14], [7.32, 1.99, 3.59], [8.92, 5.84, 10.58], [9.47, 1.72, 1.11], [3.82, 3.51, 8.36], [9.7, 9.33, 3.87], [9.77, 3.99, 3.54], [3.76, 6.94, 5.59], [8.69, 2.89, 5.99], [8.6, 10.99, 6.68], [6.04, 9.21, 6.49], [10.15, 7.95, 9.83], [6.48, 1.44, 6.48], [5.01, 9.72, 10.31], [8.43, 4.29, 1.35], [1.4, 4.92, 5.3], [6.18, 10.85, 1.76], [5.13, 3.5, 3.08], [3.82, 1.74, 6.59], [9.6, 7.64, 1.29], [0.76, 6.44, 0.77], [1.51, 0.97, 0.8], [7.28, 7.59, 0.17], [3.25, 3.15, 0.85], [4.82, 0.76, 4.31], [2.63, 2.41, 4.01], [8.21, 6.16, 8.13], [9.88, 0.91, 4.6], [0.95, 3.21, 8.37], [3.56, 10.12, 5.47], [10.29, 5.01, 6.71], [1.35, 6.42, 7.67], [2.46, 5.33, 10.24], [9.32, 3.59, 8.88], [3.46, 8.83, 8.09], [4.34, 7.0, 10.75], [0.49, 2.43, 2.71], [3.49, 5.46, 2.04], [0.52, 8.83, 2.18], [8.69, 0.56, 9.67], [5.87, 2.4, 0.99], [8.49, 6.56, 3.1], [5.22, 4.12, 5.93], [6.79, 3.8, 8.05], [0.31, 6.94, 4.08], [0.03, 3.72, 0.2], [6.3, 7.77, 8.83], [1.42, 1.28, 6.35], [10.59, 10.18, 0.11], [9.97, 7.74, 6.34], [7.16, 10.68, 4.4], [7.65, 5.38, 5.81], [1.44, 8.27, 6.03], [1.84, 8.3, 10.68], [2.35, 1.1, 9.18], [10.95, 10.68, 8.42], [1.52, 10.89, 4.07]], "Ta": [[10.12, 3.33, 1.73], [8.21, 7.37, 9.56], [8.53, 4.34, 7.28], [0.23, 6.54, 6.02], [2.85, 0.83, 5.08], [4.86, 4.37, 1.38], [8.09, 1.06, 5.29], [5.75, 1.31, 2.62], [5.47, 10.0, 4.92]], "Ti": [[2.53, 6.85, 0.55], [4.6, 8.19, 9.39], [2.32, 2.07, 1.97], [10.02, 7.76, 3.12], [8.21, 6.24, 1.23], [2.38, 2.24, 7.86], [2.8, 7.47, 7.09], [4.0, 5.04, 9.42], [0.16, 8.31, 0.37], [9.73, 10.09, 9.55], [5.38, 2.83, 7.16]]}}, "density": {"method": "The volume that VASP's r²SCAN+rVV10 gave after the learned potential's quench.", "known_error": "It was 4% from the measured density (root mean square) in 45 oxide glasses and dense films.", "g_per_cm3": 6.06}, "thermal_conductivity": {"method": "Calculated by the harmonic theory of Allen and Feldman, in r²SCAN+rVV10 without spin, by our plane-wave PAW DFT code. That relaxed the cell's atoms again at its volume, to 0.003 eV/Å, and found its force constants by perturbation theory, at 500 eV and Γ. They were interpolated to 4×4×4 wavevectors, with the long-ranged forces of the Born charges. A mode's diffusivity sums its couplings to the others by the heat flux, and we gave that sum's delta function a Gaussian's standard deviation of 1.1 meV, which is four spacings of the lower half of the modes. The modes have Bose–Einstein statistics, and the structure is frozen at every temperature. Anharmonicity, the long free paths of sound waves, any electrons' heat and a film's interfaces are left out.", "known_error": "It usually reads low, and it failed its check on films. For about 55 bulk oxide glasses at room temperature, it gave a median 0.8 of the measured value, and 0.65 to 1.1 for eight in ten. About a quarter of those were measured as diffusivities, which we multiplied by our own heat capacities. For 19 oxide and nitride films the median was 0.8 too, but that range was 0.5 to 1.6, and it predicted the changes between one laboratory's films no better than assuming none. In–Zn and In–Ga–Zn oxides read 0.45 to 0.75, and no oxide of Hf or Zr could be checked. Other temperatures are nearly unchecked, and the cold values can be much lower still, as Si₃N₄'s was at 100 K.", "at_300_k_w_per_m_k": 0.707, "along_x_y_and_z_at_300_k_w_per_m_k": [0.73, 0.644, 0.746], "by_temperature_w_per_m_k": {"100 K": 0.368, "150 K": 0.496, "200 K": 0.59, "250 K": 0.658, "300 K": 0.707, "400 K": 0.769, "500 K": 0.803, "600 K": 0.824}}, "dielectric_response": {"method": "Perturbation theory in r²SCAN+rVV10 by our DFT code, on a shifted 2×2×2 mesh, with the ions' part from the harmonic modes at Γ. One soft mode can dominate that part in a cell.", "known_error": "These weren't themselves checked against measurements. In 356 oxide cells both constants were a median 2% above those of a method in VASP, whose static constant erred by about 25% against measured oxides. That one was 1.6 to 1.8 times too high for five of nine films with much La or Zr, and only 0.4 to 0.6 of the four highest measured constants, those of Nb₂O₅, SrTa₂O₆, LaLuO₃ and a bismuth borate.", "electronic_dielectric_constant": 4.38, "static_dielectric_constant": 20.6, "mean_born_charges_e": {"La": 4.33, "O": -2.48, "Ta": 5.9, "Ti": 4.48}}, "run_times": ["r²SCAN+rVV10 relaxation, perturbation theory with a field and Allen–Feldman sums in our DFT code (97 atoms): 672 s on 16 vCPUs (AMD EPYC)."]}